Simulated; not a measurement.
{"formula": "Sr3P14", "space_group": "P2_1/c", "property": "vacancy", "of": {"defect": "P vacancy", "site": ["P", "4e", 0.3888, 0.6758, 0.5485], "charge": 0}, "method": {"name": "r²SCAN supercell, relaxed in a fixed cell", "program": "dft", "known_error": "In 25 pure metals the vacancy's energy was 0.3 eV from the measured one on average and up to 1.1 eV off, and five vacancies other than O's in compounds with a gap were 0.2 to 1.1 eV too low; no alloy or metallic compound was checked, and of magnetic compounds only two oxides, whose O vacancies were 0.3 and 0.9 eV too high."}, "notes": ["It is in a supercell of 68 atoms that repeats every 11.8 Å.", "In the compound the chemical potential of P is at most its element's, and wherever it is lower, the vacancy costs less by as much.", "Only the neutral defect was calculated, though in a crystal with a gap a charged one may cost less.", "An element's sites are numbered in the order in which the structure lists them.", "The remaining notes are on the crystal's structure and ground state.", "The gap in r²SCAN is typically 20 to 30% too narrow, by our tests."], "values": {"formation_energy_with_its_atom_put_in_its_element_eV": 1.36, "the_same_with_no_atom_moved_eV": 1.83, "element_as": "black P (space group Cmce; measured enthalpies usually start from red P or else from white P, which lies higher)", "change_of_net_moment_muB": 1.0}, "structure": {"cell": {"a": 6.386, "b": 12.804, "c": 11.782, "beta": 122.72}, "sites": [["Sr", "2a", 0, 0, 0], ["Sr", "4e", 0.1954, 0.1578, 0.3872], ["P", "4e", 0.0273, 0.1472, 0.6461], ["P", "4e", 0.2454, 0.2273, 0.1376], ["P", "4e", 0.2526, 0.0021, 0.684], ["P", "4e", 0.2792, 0.0822, 0.859], ["P", "4e", 0.3796, 0.7079, 0.7287], ["P", "4e", 0.3888, 0.6758, 0.5485], ["P", "4e", 0.4266, 0.5516, 0.8186]], "relaxed_in": "r²SCAN", "starting_structure": "a calculated one from the Materials Project"}, "ground_state": {"method": "r²SCAN", "program": "dft", "energy_above_hull_meV_per_atom": 3, "magnetic_order": "none"}, "notes_on_the_results": {"notes": ["Of the sites that DFT relaxed, the cheapest is P6.", "Relaxing moves the nearest atoms: 2 P by between 0.36 Å inwards and 0.51 Å outwards. The only distance that shortens by 0.4 Å or more, to under 3.6 Å, is P–P, from 4.02 to 3.54 Å.", "The crystal's gap in r²SCAN is 2.10 eV, and the vacancy leaves 1.0 electrons in it, about 0.5 eV above the valence band, and 1.0 empty states in it, about 1.2 eV above the valence band.", "A learned potential (PET-OMat) gave DFT its first guesses, and found no other low minimum by pushing the atoms around this vacancy. From the undistorted crystal, DFT reached the same energy. Also relaxed: P7, 0.16 eV higher (its largest move is P's 0.55 Å, its shortest new contact is P–Sr at 3.38 Å and its highest filled level lies about 0.6 eV above the valence band); P2, 0.23 eV higher (its largest move is P's 0.77 Å, its shortest new contact is P–Sr at 3.22 Å and its highest filled level lies about 0.6 eV above the valence band); P4 from a pushed guess, 0.30 eV higher (its largest move is P's 0.85 Å, its shortest new contact is P–P at 2.24 Å and its highest filled level lies about 0.3 eV above the valence band); P3 from a pushed guess, 0.30 eV higher; P1 from a pushed guess, 0.36 eV higher; P3 from its first guess, 0.47 eV higher; P1 from its first guess, 0.54 eV higher; P4 from its first guess, 0.61 eV higher; P5, 1.13 eV higher."]}, "run_times": {"this_property": ["The learned potential PET-OMat, relaxations of a supercell with a vacancy (67 atoms, 7 defect positions): 93 s on 16 vCPUs (AMD EPYC).", "r²SCAN relaxation in a fixed cell, 39 runs (4 k-points): from 12 s (67 atoms, 6 steps) to 1.8 min (67 atoms, spin-polarised, 16 steps) on 16 vCPUs, summing to 27 min.", "r²SCAN single point, 47 runs: from 7 s (34 atoms, 32 k-points) to 56 s (67 atoms, 4 k-points, spin-polarised) on 16 vCPUs, summing to 26 min.", "r²SCAN single point (34 atoms, 8 k-points): 12 s on 4 vCPUs (AMD EPYC).", "Together these used 15 vCPU-hours.", "Its runs, timed or not, include those on the perfect crystal, but not any shared ones behind its element's energy."]}}